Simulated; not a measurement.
{"title": "H* + H* → H₂(g), at neighbouring atoms of two dimers in one row (Si–H and Si–H) on Si(001)-2×1, strained by −3.0% in its plane", "sort": "recombinative desorption", "process": "epitaxy on Si from the vapour, or its doping, pretreatment or contamination", "equation": "H* + H* → H₂(g)", "surface": "Si(001)-2×1, strained by −3.0% in its plane: rows of dimers, eight to a cell. It is clean but for the reacting site. The site is neighbouring atoms of two dimers in one row (Si and Si), which each bear H. In the equation, * marks a group on the surface.", "series": [{"series": "recombinative desorption, as the strain changes (reaction: H* + H* → H₂(g); crystal: Si; face: (001)-2×1; cover of the other sites: none; at neighbouring atoms of two dimers in one row (Si–H and Si–H))", "what_changes": "the strain", "here": "strained by −3.0% in its plane"}, {"series": "recombinative desorption, as the site changes (reaction: H* + H* → H₂(g); crystal: Si; face: (001)-2×1; cover of the other sites: none; strain: strained by −3.0% in its plane)", "what_changes": "the site", "here": "at neighbouring atoms of two dimers in one row (Si–H and Si–H)"}, {"series": "recombinative desorption, as the reaction changes (crystal: Si; face: (001)-2×1; cover of the other sites: none; site: neighbouring atoms of two dimers in one row; strain: strained by −3.0% in its plane)", "what_changes": "the reaction", "here": "H* + H* → H₂(g), at neighbouring atoms of two dimers in one row (Si–H and Si–H)"}, {"series": "recombinative desorption, as the crystal changes (reaction: H* + H* → H₂(g); face: (001)-2×1; cover of the other sites: none; site: neighbouring atoms of two dimers in one row; strain: strained by −3.0% in its plane)", "what_changes": "the crystal", "here": "Si, at neighbouring atoms of two dimers in one row (Si–H and Si–H)"}, {"series": "recombinative desorption, as the cover of the other sites changes (reaction: H* + H* → H₂(g); crystal: Si; face: (001)-2×1; strain: strained by −3.0% in its plane; at neighbouring atoms of two dimers in one row (Si–H and Si–H))", "what_changes": "the cover of the other sites", "here": "none"}], "method": {"slab": "The slab has 7 atomic layers, and was built, before its strain, at the bulk's r²SCAN+rVV10 lattice constants. Its lowest two layers are held, as is the underside's ending of H. The top's reconstruction and cover were chosen, and weren't tested against others. For this record DFT relaxed all but the 64 held atoms of the slab's 146 (Si₁₁₂H₃₄), in a periodic cell of 14.91 by 14.91 Å at 90° (2.22 nm²) that is 25 Å high.", "dft": "Plane-wave PAW DFT in our DFT code, with a cutoff of 510 eV (around which the plane waves fade out), the single k-point (0.25, 0.25), Gaussian smearing of 0.02 eV and a dipole correction. Each gas is one molecule in a box, at the same cutoff. Structures were converged on r²SCAN+rVV10's own forces, to 0.03 eV/Å unless a doubt says otherwise, by our optimiser, in which a learned potential only chooses the next point. Each energy is then a single point with a search for lower electronic states, magnetic ones included. The values in HSE06-D3(BJ), rev-vdW-DF2 and RPBE are such single points on r²SCAN+rVV10's structures, and not those methods' own minima or saddles. RPBE has no dispersion term, so can put a state that dispersion binds, as it does a large adsorbed molecule, far too high.", "search": "Paths were searched with the potential PET-MAD (PET-MAD-S 1.6, learned from r²SCAN without spin), with D3(BJ) added. From 1 choice of reacting atoms it relaxed 95 poses with the bonds half made, tried to climb from 1 of them to saddles, and drove the bonds from 10 other starts, and found 11 paths, repeats included. One of the lowest paths was then tried in DFT. Each saddle has a negative curvature in DFT, and was followed down on both sides. A lower path, or another reaction altogether, may exist.", "zero_point_terms": "They are harmonic, from the vibrations of 9 atoms at and around the reacting bonds, with all the others held. Each is for r²SCAN+rVV10's own states, and needn't suit a method whose value is between others."}, "known_errors": ["This sort of step missed our check against measurements. Against 6 measured barriers to the desorption of H₂ from Si, Ge and diamond, and of HCl and HBr from Ge, with zero-point terms added and the lowest of our mechanisms for each, r²SCAN+rVV10 was off by 0.33 eV on average (15% of their mean size), and too high in 4. On the same structures the error was 0.34 eV (15%) in HSE06-D3(BJ), 0.43 eV (19%) in rev-vdW-DF2, 0.49 eV (21%) in RPBE. Of 8 differences over 0.3 eV between those cases, r²SCAN+rVV10 had the right sign in 8, and was off by 0.63 eV (39%) on average. Most of the references rest on desorption peaks with an assumed prefactor, and are uncertain by about 15%. The largest misses, on diamond, are each for one mechanism. ", "In 94 random steps of this kind, a second search with two to four times the tries found a path more than 0.1 eV lower, or one with no barrier, in 6, where barriers averaged 1.0 eV. Six slower ones hadn't ended, and neither search can find a mechanism that wasn't among its routes.", "On our structures, mostly of non-metals, VASP's single points repeated 133 of r²SCAN+rVV10's barriers to 0.008 eV on average (1% of their mean size), and 159 reaction energies to 0.012 eV (1%). A finer k-mesh moved such values by under 0.01 eV on average (under 1%), and by 0.17 eV at most.", "Energies are electronic ones, extrapolated to no smearing, with no zero-point, thermal or entropy terms and no spin–orbit coupling. They hold for this slab and coverage, and the slab's size wasn't varied for this case."], "doubts": ["Some of these results are doubtful; see the notes after them."], "reacting_bonds": {"site_and_mechanism": "the two groups join and leave", "bonds_to_form": ["H145–H146"], "bonds_to_break": ["Si11–H145", "Si15–H146"]}, "outcome": "One saddle was found on the path.", "values": [{"quantity": "barrier", "definition": "The energy of the saddle less that of the surface before the step. The path itself starts 0.12 eV above the latter, and no barrier between those two was calculated.", "eV": {"r²SCAN+rVV10": 2.04, "HSE06-D3(BJ)": 1.96, "rev-vdW-DF2": 1.63, "RPBE": 1.66}, "agreement": "The slab's 3 methods with dispersion span 0.41 eV, or 20% of r²SCAN+rVV10's value.", "zero_point_term_to_add_eV": {"r²SCAN+rVV10": -0.11}}, {"quantity": "reverse barrier", "definition": "The energy of the saddle less that of the path's end.", "eV": {"r²SCAN+rVV10": 0.31, "HSE06-D3(BJ)": 0.35, "rev-vdW-DF2": 0.36, "RPBE": 0.44}, "agreement": "The slab's 3 methods with dispersion span 0.05 eV, or 16% of r²SCAN+rVV10's value.", "zero_point_term_to_add_eV": {"r²SCAN+rVV10": 0.0}}, {"quantity": "reaction energy", "definition": "The energy of the products apart less that of the surface before the step. It's negative where the step releases energy. The surface after is the lowest of 3 relaxed forms.", "eV": {"r²SCAN+rVV10": 1.8, "HSE06-D3(BJ)": 1.72, "rev-vdW-DF2": 1.35, "RPBE": 1.19}, "agreement": "The slab's 3 methods with dispersion agree on the sign, and span 0.45 eV, or 25% of r²SCAN+rVV10's value. RPBE, without dispersion, has the same sign as r²SCAN+rVV10.", "zero_point_term_to_add_eV": {"r²SCAN+rVV10": -0.16}}, {"quantity": "reaction energy before anything leaves", "definition": "The energy of the path's end less that of the surface before the step.", "eV": {"r²SCAN+rVV10": 1.73, "HSE06-D3(BJ)": 1.61, "rev-vdW-DF2": 1.27, "RPBE": 1.22}, "agreement": "The slab's 3 methods with dispersion agree on the sign, and span 0.46 eV, or 27% of r²SCAN+rVV10's value. RPBE, without dispersion, has the same sign as r²SCAN+rVV10.", "zero_point_term_to_add_eV": {"r²SCAN+rVV10": -0.11}}, {"quantity": "desorption energy of what leaves", "definition": "The energy of the products apart less that of the path's end. It includes the surface's relaxation afterwards, and no barrier to it was searched for.", "eV": {"r²SCAN+rVV10": 0.07, "HSE06-D3(BJ)": 0.11, "rev-vdW-DF2": 0.07, "RPBE": -0.03}, "agreement": "The slab's 3 methods with dispersion agree on the sign, and span 0.04 eV.", "zero_point_term_to_add_eV": {"r²SCAN+rVV10": -0.06}}], "rate_constants": {"about": "log₁₀ of rates in s⁻¹ over one saddle at one site, by harmonic transition-state theory. Each takes its method's energies, and r²SCAN+rVV10's quantum vibrations of the atoms that the zero-point terms cover, with those under 50 cm⁻¹ raised to that. The spread is that of the methods with dispersion. It isn't the whole error, since tunnelling, other paths, anharmonic motion and the other atoms' entropy are left out. None is given where a barrier is too low for the theory, or from a molecule that the method binds by under 3kT. They haven't been checked against measurements, and aren't rates of growth or etching.", "tables": [{"of": "From the surface before the step over the saddle.", "rates": [{"celsius": 400, "log10_per_second": {"r²SCAN+rVV10": -1.4, "HSE06-D3(BJ)": -0.8, "rev-vdW-DF2": 1.7, "RPBE": 1.5}, "spread_in_decades": 3.1}, {"celsius": 600, "log10_per_second": {"r²SCAN+rVV10": 2.0, "HSE06-D3(BJ)": 2.4, "rev-vdW-DF2": 4.4, "RPBE": 4.2}, "spread_in_decades": 2.4}, {"celsius": 800, "log10_per_second": {"r²SCAN+rVV10": 4.1, "HSE06-D3(BJ)": 4.5, "rev-vdW-DF2": 6.1, "RPBE": 6.0}, "spread_in_decades": 2.0}, {"celsius": 1000, "log10_per_second": {"r²SCAN+rVV10": 5.6, "HSE06-D3(BJ)": 5.9, "rev-vdW-DF2": 7.2, "RPBE": 7.1}, "spread_in_decades": 1.6}]}]}, "notes": ["HSE06-D3(BJ)'s values are less sure, since the program warned of the surface before the step, the saddle, the path's end and the surface after the step (dispersion reference change)."], "states": {"about": "All of these are r²SCAN+rVV10's, unless a key names another method. An atom's number is its place in the cell, and a bonded neighbour is any atom within about 1.3 times the sum of the covalent radii, which at a saddle can be a mere contact. Energies count from the surface before the step, with any arriving gas far away. An imaginary wavenumber is from DFT's curvature along a direction that the optimiser's model gave, so its size is a lower limit. Stiff vibrations are the harmonic ones above 1300 cm⁻¹, of the atoms around the reacting bonds alone. Bader's charges are left out where their basins were doubtful, and on a slab with covalent bonds between like atoms, where their signs can mislead. Löwdin's are on another scale, and are too positive by the electrons that their orbitals miss, as their mean shows. Atoms' moments are Hirshfeld's. A slab's gap and edges are those of the whole thin slab at its k-points, surface states and underside included, so they aren't the material's own. Those points omit Γ, so they can overstate even the slab's gap, and serve only to compare states. Where a molecule has no bound empty level, its LUMO is a state of its box. The dipole is the whole cell's, and is positive where its positive end is on top.", "in_order": [{"state": "the surface before the step", "is": "a minimum", "energy_eV": 0.0, "lengths_Å": {"H145–H146": 3.79, "Si11–H145": 1.49, "Si15–H146": 1.49}, "stiff_vibrations_per_cm": [2169, 2173], "bonded_neighbours_Å": {"Si11": "H145 1.49, Si27 2.33, Si23 2.33, Si12 2.39", "Si15": "H146 1.49, Si31 2.33, Si27 2.33, Si16 2.38", "H145": "Si11 1.49", "H146": "Si15 1.49"}, "loewdin_charges_e": {"Si11": 0.17, "Si15": 0.18, "H145": -0.04, "H146": -0.04, "mean of all atoms": 0.04}, "moments_muB": {"cell": 0.0, "Si16": -0.56, "Si12": 0.56}, "gap_eV": {"r²SCAN+rVV10": 0.84, "HSE06-D3(BJ)": 1.22}, "band_edges_from_the_vacuum_eV": {"r²SCAN+rVV10": {"highest_filled": -5.29, "lowest_empty": -4.44}, "HSE06-D3(BJ)": {"highest_filled": -5.45, "lowest_empty": -4.23}}, "dipole_e_Å": -0.17}, {"state": "the path's start", "is": "a minimum", "energy_eV": 0.12, "lengths_Å": {"H145–H146": 3.8, "Si11–H145": 1.49, "Si15–H146": 1.49}}, {"state": "the saddle", "is": "a saddle", "energy_eV": 2.04, "lengths_Å": {"H145–H146": 0.89, "Si11–H145": 1.9, "Si15–H146": 2.0}, "angles_deg": {"Si11–H145–H146": 127, "Si15–H146–H145": 137}, "imaginary_wavenumber_per_cm": 315, "stiff_vibrations_per_cm": [2063], "bonded_neighbours_Å": {"Si11": "H145 1.90, Si27 2.31, Si23 2.35, Si12 2.41", "Si15": "Si27 2.33, Si16 2.35, Si31 2.37", "H145": "H146 0.89, Si11 1.90", "H146": "H145 0.89"}, "loewdin_charges_e": {"Si11": 0.2, "Si15": -0.06, "H145": -0.01, "H146": 0.06, "mean of all atoms": 0.04}, "gap_eV": {"r²SCAN+rVV10": 0.86, "HSE06-D3(BJ)": 1.25}, "dipole_e_Å": -0.22}, {"state": "the path's end", "is": "a minimum", "energy_eV": 1.73, "lengths_Å": {"H145–H146": 0.75, "Si11–H145": 2.92, "Si15–H146": 3.72}, "stiff_vibrations_per_cm": [4345], "bonded_neighbours_Å": {"Si11": "Si23 2.30, Si27 2.30, Si12 2.35", "Si15": "Si16 2.34, Si31 2.37, Si27 2.37", "H145": "H146 0.75", "H146": "H145 0.75"}, "loewdin_charges_e": {"Si11": 0.27, "Si15": -0.13, "H145": 0.04, "H146": 0.04, "mean of all atoms": 0.04}, "gap_eV": {"r²SCAN+rVV10": 0.89, "HSE06-D3(BJ)": 1.3}, "dipole_e_Å": -0.25}, {"state": "the surface after the step", "is": "a minimum", "bonded_neighbours_Å": {"Si11": "Si27 2.30, Si23 2.30, Si12 2.34", "Si15": "Si16 2.34, Si27 2.37, Si31 2.37"}, "loewdin_charges_e": {"Si11": 0.26, "Si15": -0.12, "mean of all atoms": 0.04}, "gap_eV": {"r²SCAN+rVV10": 0.88, "HSE06-D3(BJ)": 1.29}, "band_edges_from_the_vacuum_eV": {"r²SCAN+rVV10": {"highest_filled": -5.46, "lowest_empty": -4.58}, "HSE06-D3(BJ)": {"highest_filled": -5.64, "lowest_empty": -4.36}}, "dipole_e_Å": -0.28}, {"state": "the leaving gas", "is": "a molecule of H₂", "lengths_Å": {"H145–H146": 0.74}, "stiff_vibrations_per_cm": [4431], "bonded_neighbours_Å": {"H145": "H146 0.74", "H146": "H145 0.74"}, "loewdin_charges_e": {"H145": 0.04, "H146": 0.04, "mean of all atoms": 0.04}, "homo_lumo_gap_eV": {"r²SCAN+rVV10": 10.91, "HSE06-D3(BJ)": 11.49}}]}, "structures": {"about": "Positions in Å of the reacting groups and the atoms that hold them, with the vacuum along +z. The slab is periodic in its plane, so two bonded atoms may be printed a cell apart. The minima and saddles are r²SCAN+rVV10's.", "the path's start": "Si11 8.19 7.43 15.23; Si12 10.61 7.42 15.52; Si15 8.10 11.18 15.16; Si16 10.42 11.16 14.70; Si23 7.58 5.55 13.99; Si27 7.52 9.27 13.97; Si31 7.51 13.04 13.90; H145 7.51 7.45 16.56; H146 7.75 11.25 16.61", "the saddle": "Si11 8.34 7.55 15.00; Si12 10.68 7.48 15.55; Si15 8.03 11.04 15.34; Si16 10.29 11.14 14.69; Si23 7.55 5.54 14.06; Si27 7.57 9.37 13.79; Si31 7.50 12.94 14.02; H145 7.82 8.59 16.50; H146 7.79 9.48 16.56", "the path's end": "Si11 8.45 7.45 14.72; Si12 10.65 7.46 15.52; Si15 7.99 11.17 15.51; Si16 10.19 11.19 14.72; Si23 7.54 5.47 13.98; Si27 7.55 9.43 13.96; Si31 7.54 12.92 13.98; H145 6.94 7.25 17.21; H146 6.95 8.00 17.16"}, "notes_on_the_results": {"doubts": ["A further relaxation, which began with an unpaired electron on each lone dangling bond, lowered the surface before the step by 0.12 eV in r²SCAN+rVV10, and the values use that form. The way to it wasn't calculated, and any other state with two such bonds may be too high by about as much."]}, "run_times": ["relaxations with the learned potential PET-MAD and D3(BJ) (146 atoms): 56 s on 8 vCPUs (AMD EPYC).", "r²SCAN+rVV10 relaxation in our DFT code, with the learned potential PET-MAD choosing the steps, 7 runs (144 to 148 atoms): 65 to 499 s each on 16 vCPUs (AMD EPYC, Intel Xeon).", "r²SCAN+rVV10 single point in our DFT code, with a search for lower electronic states, 10 runs (144 to 146 atoms): 184 to 407 s each on 16 vCPUs (AMD EPYC, Intel Xeon).", "search for the step's paths with the learned potential PET-MAD and D3(BJ) (146 atoms): 551 s on 16 vCPUs (Intel Xeon).", "r²SCAN+rVV10 search for saddles and their ends in our DFT code, with the learned potential PET-MAD choosing the steps (146 atoms): 885 s on 16 vCPUs (AMD EPYC).", "r²SCAN+rVV10 relaxation of a molecule in our DFT code, with the learned potential PET-MAD choosing the steps (2 atoms): 31 s on 8 vCPUs (Intel Xeon).", "r²SCAN+rVV10 single point of a molecule in our DFT code, with a search for lower electronic states (2 atoms): 86 s on 8 vCPUs (Intel Xeon).", "rev-vdW-DF2 single point of a molecule in our DFT code, with a search for lower electronic states (2 atoms): 46 s on 8 vCPUs (Intel Xeon).", "RPBE single point of a molecule in our DFT code, with a search for lower electronic states (2 atoms): 33 s on 8 vCPUs (Intel Xeon).", "HSE06-D3(BJ) single point of a molecule in our DFT code, with a search for lower electronic states (2 atoms): 16 s on 8 vCPUs (AMD EPYC).", "rev-vdW-DF2 single point in our DFT code, with a search for lower electronic states (146 atoms): 137 s on 16 vCPUs (AMD EPYC).", "RPBE single point in our DFT code, with a search for lower electronic states (146 atoms): 83 s on 16 vCPUs (AMD EPYC).", "HSE06-D3(BJ) single point in our DFT code, with a search for lower electronic states (146 atoms): 543 s on 16 vCPUs (AMD EPYC).", "rev-vdW-DF2 single points on 3 structures in our DFT code, with a search for lower electronic states (146 atoms): 235 s on 16 vCPUs (AMD EPYC).", "RPBE single points on 3 structures in our DFT code, with a search for lower electronic states (146 atoms): 233 s on 16 vCPUs (AMD EPYC).", "HSE06-D3(BJ) single points on 3 structures in our DFT code, with a search for lower electronic states (146 atoms): 49 s on one H200.", "r²SCAN+rVV10 force constants by finite differences in our DFT code, 4 runs (144 to 146 atoms): 689 to 6,877 s each on 16 vCPUs (AMD EPYC, Intel Xeon).", "r²SCAN+rVV10 force constants by finite differences in our DFT code (2 atoms): 40 s on 8 vCPUs (Intel Xeon)."]}